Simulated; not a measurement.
{"formula": "PdAu6Sn", "space_group": "P-6m2", "property": "Mössbauer parameters", "of": {"nucleus": "119Sn"}, "method": {"name": "r²SCAN", "program": "dft", "known_error": "In our tests its isomer shifts missed 27 measured ones by 0.12 mm/s on average, and its splittings were typically a quarter off, and too large for tin(II)."}, "notes": ["The parameters are for atoms at rest. Velocities are for the γ ray of 23.87 keV. The splitting has the sign of eQVzz, for the excited level's tabulated quadrupole moment Q of −132 mb (Stone, IAEA, INDC(NDS)-0833, 2021).", "The isomer shift is against CaSnO₃ or SnO₂, from the density at the nucleus by a straight line that is fitted to the measured shifts of 27 sites. How well it ranks similar crystals hasn't been tested.", "Spin–orbit coupling is left out, which can move the gradients at and beside Au and Sn. In our tests it moved some heavy elements' by next to nothing, and Bi's in Bi₂Se₃ by over half."], "values": {"sites": {"Sn": {"isomer_shift_mm_per_s": 2.16, "quadrupole_splitting_mm_per_s": -0.12, "Vzz_1e21_V_per_m2": 1.47, "asymmetry": 0, "Vzz_axis": "along c"}}}, "structure": {"cell": {"a": 5.847, "c": 4.803}, "sites": [["Pd", "1a", 0, 0, 0], ["Au", "3j", 0.5021, 0.4979, 0], ["Au", "3k", 0.8357, 0.1643, 0.5], ["Sn", "1d", "1/3", "2/3", 0.5]], "relaxed_in": "r²SCAN", "starting_structure": "a calculated one from the Alexandria database"}, "ground_state": {"method": "r²SCAN", "program": "dft", "energy_above_hull_meV_per_atom": 74, "magnetic_order": "none"}, "notes_on_the_results": {"notes": ["At Sn, a coarser mesh of k-points changes the quadrupole splitting by 0.01 mm/s.", "By Löwdin's projections, Sn's valence shell holds 1.67 s and 2.90 p electrons, of which the p orbital along the axis of Vzz holds 0.97 electrons, and the two across it 0.97 each on average. These counts move charge from anions to cations, so they compare only between sites with like neighbours, and to about 0.03 electron. In our tests an imbalance of under 0.2 electron followed the gradient poorly. In a few test crystals an s electron was worth about +3.6 mm/s of shift, and a p electron −0.4.", "The remaining notes are on the crystal's structure and ground state.", "Another structure of this formula, one from Alexandria in space group Amm2, lies 21 meV per atom below the crystal."]}, "run_times": {"this_property": ["r²SCAN single point with electric field gradients (8 atoms, 3,332 k-points): 27 s on 16 vCPUs (Intel Xeon).", "r²SCAN single point with electric field gradients (8 atoms, 1,573 k-points): 40 s on 4 vCPUs (Intel Xeon).", "r²SCAN single point (8 atoms, 810 k-points): 44 s on 4 vCPUs (Intel Xeon).", "Together these used 13 vCPU-minutes."]}}